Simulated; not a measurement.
{"film": "amorphous In–Ga–Zn oxide (In:Ga:Zn = 4:2:3)", "defect": "an oxygen vacancy", "method": "Plane-wave PAW DFT in VASP 6.6.1, with the potentials In_d, Ga_d_GW, Zn, O and H, at 450 eV, in a periodic amorphous cell of about 72 metal atoms, made self-consistent at the one k-point (¼, ¼, ¼). Each run begins with a rough one in PBEsol, which in a charged cell gives a BRMIX warning, as it starts from neutral atoms. Every run is a single point at a structure that r²SCAN relaxed in our DFT code, in a cell that a learned potential had quenched. A defect's structure is a minimum from a search about one site. It needn't be the lowest there, nor its charge the stable one. The cell has one defect for about 100 O, and a uniform background cancels any charge. Its O are matched to the perfect film's by the least movement, which also names any vacant site, and a distance from the defect is from the nearest of that site and its H. r²SCAN and LAK are meta-GGAs, and HSE06 is a screened hybrid. A shift is a core electron's binding energy, as XPS sees it, less its element's mean in the perfect cell. An initial-state shift has no hole, and is that of the depth of r²SCAN's 1s level, for the metals too. A shift with the hole comes from the cost in total energy of taking an electron from one atom's O 1s, In 3d, Ga 2p or Zn 2p shell and out of the cell, while the valence electrons relax, without spin, and the atoms and the other core electrons are held. That cost less the 1s level's depth is set against its mean over eight O, or two atoms of that metal, drawn at random from the perfect cell, and the difference is added to the initial-state shift. A defect's cell is aligned with the perfect one on the levels of the half of the atoms that lie furthest from the defect. The atoms described are any hydroxyl's O, the nearest metal to any H on metal and, where electrons are trapped, the nearby metal or pair of metals whose spheres gain most s electrons in r²SCAN. Beside an H, those must also match the metals that hold the electrons in our DFT code. If that leaves no O or no metal, the most changed one is added, which is that within 4 Å whose 1s level the defect moves most, up or down. In, Ga and Zn count as bonded to O within 2.65, 2.35 and 2.5 Å, and to H within 2.45, 2.2 and 2.25, and H to O within 1.3.", "film's_making": "The film is modelled by 6 cubic, periodic and stoichiometric cells of 168 atoms, with no surface and no hydrogen of their own. A learned potential cooled each from a melt, at 10 K/ps from 1,900 to 700 K, at no pressure. 2 more of this film's cells were dropped for beginning to crystallise. r²SCAN relaxed the cells to zero pressure, though a cube keeps a shear stress of about 1 GPa, and aged them: it put a vacancy (neutral, and +2) or a proton at each O, or a hydride beside each metal atom, relaxed, undid that and relaxed again, and kept any form that was over 0.04 eV lower with no O–O or metal–metal bond. A wider search can still find lower ones. A sputtered or ALD film isn't made so, and its structure may differ.", "known_errors": "An initial-state shift can have the wrong sign beside a defect: in our first 450 or so defects, r²SCAN's hole added 0.4 to 1.0 eV at a hydroxyl, and took 0.3 to 1.0 eV from a metal with trapped electrons, 0.2 ± 0.1 from a hydride's metal and 0.1 ± 0.2 from an O beside a vacancy. Beside a charged defect that was alone, with no free carriers, the shifts would be roughly 0.2 eV higher for each positive charge and lower for each negative one, which can be 100% of them, and that isn't added. The few drawn atoms leave the zero of the shifts with a hole unsure by about 0.04 eV, or 8% of a shift of 0.5 eV. In five defects' cells, a cutoff of 600 eV or four k-points moved r²SCAN's shifts by at most 0.01 eV, or 2% of their mean size. Between gases, such shifts were within about 5% of those of PySCF with all electrons, though each metal had only two or three gases. No larger cell was tried, and no second code has repeated a film.", "lab_check": "Against hydroxyls' measured O 1s shifts in eight crystalline hydroxides and oxyhydroxides, r²SCAN's were 14% (0.16 eV) off on average, mostly too small, which passes our bar of 25%. LAK's and HSE06's were 12% off. In amorphous InGaZnO₄, ZnGa₂O₄ and ZnAl₂O₄, seven separations of O 1s from a metal's line, less the same in that metal's own oxide, were 92% (0.23 eV) off in r²SCAN, which misses that bar, though the sources themselves scatter by 0.1 to 0.3 eV. The shifts of metal–metal bonds in GaSe and InSe had the right sign and were 33% too small, but are too few for a test. No shift at a vacancy or a hydride was checked.", "series": "XPS shifts: oxygen vacancies in amorphous In–Ga–Zn oxide (In:Ga:Zn = 4:2:3)", "cell": {"name": "cell 4, site 132", "atoms_with_no_defect": "In32 Ga16 Zn24 O96", "side_Å": 12.96, "film's_density_g/cm³": 6.04}, "charge": "0", "metals_about_the_vacant_site_in_the_perfect_film": "In3Zn", "atoms_within_4_Å_of_the_defect_or_described_below,_by_their_numbers_in_this_cell,_xyz_in_Å": "the vacant site: 0.00 0.00 0.00; In 24: -1.46 -0.92 0.18; In 6: 1.57 -1.32 -0.28; Zn 53: -0.02 1.09 -2.14; O 100: 2.25 0.32 0.95; O 92: -1.86 0.29 -1.70; O 121: -2.29 0.95 0.88; In 0: -0.67 1.70 1.99; O 86: 0.44 2.84 0.68; Zn 63: 2.26 2.12 0.21; O 152: 0.47 -0.54 -3.03; O 145: -1.51 -1.68 2.19; O 118: 1.97 1.87 -1.80; O 146: -1.85 -2.56 -1.18; O 114: 0.36 0.43 3.34; O 91: 1.21 -3.15 -1.29; In 31: 2.24 -0.69 2.82; In 21: -3.02 1.98 -1.08; O 83: 2.50 -2.51 1.32; In 8: -1.71 -1.34 -3.12; O 144: 3.32 -1.03 -1.55; O 109: -0.45 3.00 -2.47", "about_this_form": ["In r²SCAN this form's highest filled level lies over the conduction edge or within 0.3 eV of it, so in a larger cell the band may take its electrons."], "atoms": [{"line": "O 1s of atom 92", "is": "the most changed O within 4 Å", "neighbours_(and_how_many_O_each_metal_has)": "Zn at 2.05 Å (4 O), In at 2.14 Å (5 O), In at 2.17 Å (6 O), In at 2.27 Å (5 O)", "from_the_defect_Å": 2.54, "in_the_perfect_film": "In at 2.12 Å (6 O), In at 2.14 Å (5 O), In at 2.20 Å (6 O), Zn at 2.26 Å (5 O)", "moved_from_there_Å": 0.36, "initial-state_shift_in_r²SCAN_eV": -0.01, "of_which_the_change_from_the_perfect_film_eV": 0.38, "shift_with_the_hole_eV": {"r²SCAN": -0.41, "LAK": -0.42, "HSE06": -0.44}}, {"line": "In 3d of atom 24", "is": "a metal with a share of the trapped electrons", "neighbours": "O at 2.15, 2.16, 2.16, 2.27 and 2.52 Å; nearest metal In at 3.09 Å", "from_the_defect_Å": 1.73, "in_the_perfect_film": "O at 2.10, 2.12, 2.16, 2.17, 2.20 and 2.21 Å; nearest metal Ga at 3.12 Å", "moved_from_there_Å": 0.46, "s_electrons_gained_in_r²SCAN": 0.09, "initial-state_shift_in_r²SCAN_eV": 0.02, "of_which_the_change_from_the_perfect_film_eV": 0.58, "shift_with_the_hole_eV": {"r²SCAN": -0.64, "LAK": -0.69, "HSE06": -0.73}}, {"line": "In 3d of atom 6", "is": "a metal with a share of the trapped electrons", "neighbours": "O at 2.12, 2.16, 2.18 and 2.20 Å; nearest metal In at 3.09 Å", "from_the_defect_Å": 2.07, "in_the_perfect_film": "O at 2.08, 2.13, 2.14, 2.14 and 2.17 Å; nearest metal In at 3.19 Å", "moved_from_there_Å": 0.21, "s_electrons_gained_in_r²SCAN": 0.09, "initial-state_shift_in_r²SCAN_eV": -0.05, "of_which_the_change_from_the_perfect_film_eV": 0.1, "shift_with_the_hole_eV": {"r²SCAN": -0.73, "LAK": -0.8, "HSE06": -0.83}}], "other_atoms_within_4_Å": {"columns": "the atom (and its neighbours), its distance from the defect in Å, its initial-state shift in r²SCAN, and the change in that from the perfect film, in eV", "rows": ["Zn 53 (4 O, was 5 O) 2.40 0.44 0.55", "O 100 (In2Zn2) 2.46 -0.48 0.03", "O 121 (In4) 2.63 0.03 0.20", "In 0 (4 O, was 5 O) 2.70 0.36 0.16", "O 86 (In2Zn2) 2.95 -0.12 0.14", "Zn 63 (5 O) 3.11 -0.27 0.02", "O 152 (In2Zn2) 3.11 -0.41 0.12", "O 145 (In2Ga) 3.14 -0.34 -0.04", "O 118 (In2Zn2) 3.26 0.42 0.16", "O 146 (In3Zn) 3.37 0.21 -0.04", "O 114 (In4) 3.39 0.62 0.02", "O 91 (In3) 3.61 -0.34 -0.18", "In 31 (6 O) 3.67 0.07 0.04", "In 21 (5 O) 3.77 -0.07 0.15", "O 83 (In3Ga) 3.78 -0.30 -0.15", "In 8 (6 O) 3.80 -0.21 0.14", "O 144 (In2Ga) 3.80 0.18 -0.11", "O 109 (In3Zn) 3.91 0.20 0.13"]}, "initial-state_shifts_in_r²SCAN_of_the_cell's_95_O": {"mean_change_from_the_perfect_film_of_the_13_within_4_Å_eV": 0.05, "greatest_eV": {"here": 0.87, "at_the_same_sites_in_the_perfect_film": 0.89}, "number_over_+0.8_eV": {"here": 1, "at_the_same_sites_in_the_perfect_film": 2}}, "mean_seconds_for_one_hole_on_16_vCPUs,_with_the_last_two_starting_from_r²SCAN's_orbitals": {"the start in PBEsol": 178, "r²SCAN": 283, "LAK": 376, "HSE06": 2083}, "run_times": ["r²SCAN ground state, with core levels and field gradients, in VASP, 2 runs (167 to 168 atoms): 431 to 458 s each on 16 vCPUs (AMD EPYC, Intel Xeon).", "single points with a core hole in r²SCAN, then LAK, then HSE06, in VASP, 3 runs (167 atoms): 2,579 to 3,254 s each on 16 vCPUs (AMD EPYC, Intel Xeon).", "LAK ground state, with core levels and field gradients, in VASP (167 atoms): 679 s on 16 vCPUs (AMD EPYC).", "HSE06 ground state, with core levels and field gradients, in VASP (167 atoms): 3,051 s on 16 vCPUs (AMD EPYC)."]}